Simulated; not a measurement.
{"material": "amorphous In₅₀Sn₂₅Zn₁₉W₆ oxide", "family": "amorphous oxide semiconductors", "design": {"base": "In", "second": "W", "second_percent": 6, "third": "Zn", "third_percent": 19, "fourth": "Sn", "fourth_percent": 25}, "nominal_atomic_percent": {"In": 19.08, "O": 61.83, "Sn": 9.54, "W": 2.29, "Zn": 7.25}, "method": "One cell of this glass, which learned potentials quenched from the melt and DFT then relaxed. One cell's values scatter about the glass's. Springs kept the hot anions from pairing. So fast a quench leaves more disorder than a real glass has, and the composition may really crystallise or unmix. VASP then calculated the cells in r²SCAN+rVV10 at one k-point, without spin. A cell counts as relaxed if no force is over 0.15 eV/Å. A learned potential proposes how the ions follow a strain or a field, and directions in which it slides are pinned. That can leave one cell's modulus a fifth too high. The moduli are Voigt's averages, an upper bound. Neighbours are counted within 1.32 times the cation's usual distance to its three nearest anions, and their means are over the cations. The mean bond length averages each kind of bond's median. The formation energy is from the elements' crystals and molecules, whose runs had their own cutoff and k-meshes, with no correction. The electrons' responses are plain r²SCAN's. ε∞ is from our DFT code, by perturbation theory on a 3×3×3 mesh, with the cells as VASP had relaxed them. The ions' part of κ is VASP's, with Born charges from a finite field at one k-point. The spectrum is VASP's, of independent electrons on a 3×3×3 mesh, with the empty bands raised by HSE06's shift. Tauc's line is fitted where α is 30,000 to 200,000 per cm, and no gap is given where it ends well below the cells' lowest transitions. The index is at 633 nm, from our DFT code's ε∞, with that spectrum's dispersion.", "check_against_measurements": {"summary": "Against measurements on dense films and bulk glasses of oxides and oxynitrides, this method's mean error, and its root-mean-square error in a change, were: density 1% low and 5% (45 cases); Young's modulus 18% low and 21% (29 cases); index 1% high and 3% (34 cases); dielectric constant κ 3% low and 37% (76 cases); Tauc gap 13% low and 23% (31 cases, and 1 with no value). Over amorphous materials of all sorts, they were 1% high and 2% for 50 bond lengths, and 1% high and 13% for 53 coordination numbers. No formation energy or thermal conductivity was compared. Those cases had ε∞ from VASP's finite field at one k-point, so the index and κ with our DFT code's ε∞ haven't been compared with measurements.", "properties": {"density": {"bar": "met", "least_change_taken_as_resolved": "12%"}, "Young's modulus": {"bar": "missed, with an error in a change of 21% (23% among films), against a bar of 11% and 64% for predicting no change", "least_change_taken_as_resolved": "26%"}, "refractive index": {"bar": "missed, with an error in a change of 4.1% among films, against a bar of 3.5% and 19% for predicting no change", "least_change_taken_as_resolved": "7%"}, "dielectric constant κ": {"bar": "missed, with an error in a change of 37% (45% among films), against a bar of 15% and 90% for predicting no change", "least_change_taken_as_resolved": "57%"}, "mean bond length": {"bar": "missed, with an error in a change of 2.7% among films, against a bar of 2% and 22% for predicting no change", "least_change_taken_as_resolved": "4%"}, "mean coordination number": {"bar": "missed, with an error in a change of 13% (15% among films), against a bar of 10% and 69% for predicting no change", "least_change_taken_as_resolved": "17%"}}}, "atoms_in_the_cell": {"In": 20, "O": 63, "Sn": 10, "W": 2, "Zn": 7}, "density_g_per_cm3": 6.578, "youngs_modulus_gpa": 86.04, "mean_coordination": 5.333, "mean_bond_length_angstrom": 2.089, "formation_energy_ev_per_atom": -1.758, "static_dielectric_constant": 17.012, "refractive_index": 2.162, "tauc_gap_ev": 2.377, "bulk_modulus_gpa": 88.707, "shear_modulus_gpa": 32.144, "electronic_dielectric_constant": 4.394, "hse06_gap_between_levels_at_gamma_ev": 2.107, "failures": [], "structure_from_the_learned_potential": {"cubic_cell_side_angstrom": 11.057, "positions_angstrom": {"In": [[3.349, 1.241, 10.404], [8.931, 2.447, 4.42], [0.848, 4.027, 10.323], [0.075, 9.033, 3.468], [1.853, 9.764, 6.524], [3.574, 7.102, 6.572], [3.324, 7.263, 3.281], [9.007, 8.824, 9.014], [7.041, 7.942, 6.166], [4.355, 9.636, 8.503], [0.941, 9.124, 10.271], [0.318, 1.128, 1.667], [6.352, 10.726, 10.784], [1.609, 2.218, 4.264], [6.668, 4.564, 2.326], [4.695, 10.039, 5.148], [6.388, 8.282, 2.25], [6.33, 7.154, 9.549], [10.678, 7.345, 6.614], [5.549, 1.541, 2.664]], "O": [[4.33, 6.192, 4.781], [1.657, 6.37, 6.163], [2.433, 1.941, 2.254], [7.808, 1.135, 10.525], [10.75, 10.885, 10.901], [2.51, 5.184, 9.554], [1.263, 7.28, 3.033], [2.591, 10.339, 11.016], [4.5, 8.09, 10.043], [1.675, 7.494, 0.216], [8.382, 6.712, 9.324], [3.803, 4.892, 7.277], [1.416, 10.389, 2.533], [8.349, 3.477, 9.346], [9.807, 8.394, 10.992], [7.835, 4.724, 0.53], [7.021, 7.358, 0.509], [9.78, 2.542, 0.684], [3.913, 3.263, 10.914], [1.504, 0.523, 5.558], [3.789, 5.87, 1.577], [2.411, 4.353, 3.786], [6.061, 3.889, 5.249], [3.835, 10.967, 6.816], [4.831, 3.577, 2.883], [4.318, 8.674, 2.118], [4.26, 0.143, 3.526], [9.031, 8.483, 3.766], [8.823, 8.681, 6.914], [1.739, 0.331, 8.368], [8.534, 3.342, 6.41], [9.786, 6.494, 2.048], [10.463, 6.111, 4.858], [7.324, 1.209, 3.6], [10.635, 5.663, 7.737], [5.871, 3.671, 8.296], [11.028, 8.93, 8.432], [2.694, 8.482, 7.951], [6.564, 9.292, 4.376], [6.879, 6.482, 3.12], [3.288, 2.562, 8.575], [3.095, 8.68, 4.963], [9.083, 0.393, 5.214], [6.784, 2.663, 1.282], [0.114, 9.132, 5.589], [4.983, 5.491, 10.02], [10.929, 2.95, 8.786], [8.403, 4.246, 3.472], [3.659, 2.326, 5.3], [9.686, 0.502, 8.147], [1.319, 3.049, 6.289], [7.975, 6.195, 5.658], [5.22, 8.656, 6.782], [1.339, 4.528, 1.21], [7.344, 10.066, 1.613], [6.995, 9.283, 9.377], [10.796, 2.242, 3.407], [4.771, 0.51, 0.989], [4.931, 0.288, 9.406], [9.893, 10.666, 2.519], [6.243, 6.339, 7.548], [1.32, 1.931, 10.817], [10.436, 5.474, 10.637]], "Sn": [[3.368, 6.612, 10.776], [3.29, 10.434, 1.892], [4.168, 4.191, 4.915], [3.109, 3.84, 1.724], [8.858, 6.534, 0.294], [2.612, 1.583, 6.908], [8.823, 6.244, 3.808], [0.159, 1.041, 9.352], [7.056, 4.691, 6.701], [8.216, 10.436, 3.71]], "W": [[4.256, 4.148, 8.899], [8.175, 2.827, 0.021]], "Zn": [[9.148, 2.315, 7.837], [9.882, 10.399, 6.552], [0.575, 6.301, 1.384], [1.146, 5.717, 4.346], [9.425, 5.061, 8.96], [9.222, 9.96, 0.855], [0.974, 4.692, 7.009]]}}, "structure_relaxed_by_dft": {"cubic_cell_side_angstrom": 11.031, "positions_angstrom": {"In": [[3.333, 1.226, 10.391], [8.882, 2.446, 4.419], [0.818, 4.004, 10.296], [0.069, 8.985, 3.453], [1.861, 9.695, 6.506], [3.659, 7.084, 6.594], [3.329, 7.249, 3.308], [8.981, 8.84, 8.96], [7.034, 7.944, 6.11], [4.373, 9.64, 8.505], [1.003, 9.099, 10.165], [0.312, 1.12, 1.673], [6.34, 10.716, 10.77], [1.582, 2.218, 4.288], [6.626, 4.571, 2.303], [4.704, 10.064, 5.157], [6.367, 8.257, 2.219], [6.302, 7.146, 9.492], [10.654, 7.304, 6.607], [5.516, 1.556, 2.666]], "O": [[4.35, 6.163, 4.783], [1.713, 6.427, 6.12], [2.418, 1.939, 2.26], [7.833, 1.105, 10.516], [10.746, 10.822, 10.881], [2.494, 5.178, 9.518], [1.277, 7.263, 3.02], [2.607, 10.296, 10.987], [4.495, 8.097, 10.046], [1.659, 7.481, 0.202], [8.342, 6.682, 9.231], [3.704, 4.81, 7.24], [1.408, 10.357, 2.536], [8.306, 3.484, 9.298], [9.755, 8.368, 10.914], [7.816, 4.712, 0.526], [6.981, 7.309, 0.486], [9.78, 2.563, 0.654], [3.912, 3.268, 10.881], [1.438, 0.508, 5.588], [3.8, 5.856, 1.589], [2.399, 4.336, 3.795], [6.032, 3.848, 5.259], [3.812, 10.947, 6.821], [4.808, 3.576, 2.899], [4.298, 8.64, 2.094], [4.243, 0.144, 3.521], [8.999, 8.462, 3.777], [8.807, 8.658, 6.878], [1.732, 0.296, 8.389], [8.49, 3.334, 6.403], [9.733, 6.512, 2.027], [10.438, 6.101, 4.842], [7.298, 1.21, 3.573], [10.723, 5.62, 7.726], [5.818, 3.668, 8.274], [11.017, 8.898, 8.364], [2.719, 8.455, 7.973], [6.541, 9.284, 4.352], [6.845, 6.478, 3.131], [3.245, 2.529, 8.584], [3.14, 8.668, 4.968], [9.04, 0.4, 5.207], [6.746, 2.658, 1.247], [0.126, 9.086, 5.558], [4.96, 5.494, 9.989], [10.882, 2.914, 8.765], [8.356, 4.236, 3.459], [3.638, 2.282, 5.293], [9.648, 0.464, 8.133], [1.322, 3.059, 6.315], [7.962, 6.172, 5.674], [5.251, 8.7, 6.784], [1.352, 4.542, 1.184], [7.329, 10.034, 1.598], [6.966, 9.276, 9.351], [10.753, 2.237, 3.406], [4.752, 0.511, 0.991], [4.944, 0.335, 9.382], [9.868, 10.637, 2.504], [6.101, 6.341, 7.475], [1.315, 1.923, 10.81], [10.41, 5.469, 10.591]], "Sn": [[3.364, 6.61, 10.772], [3.28, 10.398, 1.898], [4.133, 4.167, 4.968], [3.095, 3.836, 1.746], [8.829, 6.517, 0.248], [2.581, 1.563, 6.913], [8.794, 6.225, 3.799], [0.142, 1.021, 9.345], [7.012, 4.683, 6.702], [8.192, 10.417, 3.687]], "W": [[4.209, 4.118, 8.922], [8.158, 2.827, 11.031]], "Zn": [[9.13, 2.294, 7.808], [9.906, 10.382, 6.507], [0.55, 6.299, 1.378], [1.147, 5.702, 4.348], [9.428, 5.044, 8.874], [9.211, 9.924, 0.838], [1.23, 4.756, 7.073]]}}, "run_times": ["r²SCAN response to a field in our DFT code, 3 runs (102 to 104 atoms): 30 to 35 s each on one H100."]}